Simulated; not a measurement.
{"formula": "GaAlO3", "space_group": "Pna2_1", "property": "point defect", "of": {"defect": "Si on Ga's site", "site": ["Ga", "4a", 0.1811, 0.1495, 0]}, "method": {"name": "r²SCAN supercell at one k-point, searched from several starting structures in PBEsol, corrected for its size, and set against HSE06's band edges", "program": "VASP 6.6.1, with our DFT code for the band edges and the permittivity, and pydefect 0.10.1 for the correction"}, "notes": ["Charges from +1 to −1 were calculated, in a supercell of 80 atoms whose images lie 9.8 Å apart. There, at one mean-value k-point, away from Γ, VASP relaxed twelve defect structures with PBEsol, and then, with r²SCAN, the best at each charge that the defect held. A relaxation stops, often at its first step in the second functional, once it is predicted to gain under 4 meV more in the first or 8 meV in the second, and that gain is counted. One that runs out of steps may have up to 50 meV left. The size correction (after Kumagai and Oba) uses a static permittivity of 13.6 to 15.5 by axis. Of two sites it is on the one that is lowest at a charge of +1, by 0.35 eV in PBEsol. Its other charges were started only there, and on another site its levels may differ.", "The remaining notes are on the crystal's structure and ground state.", "The gap in r²SCAN is typically 20 to 30% too narrow, by our tests."], "caution": "Some of these results are doubtful; see the notes after them.", "values": {"host_band_gap_eV": 5.28, "stable_charges": [1, 0], "further_charges_may_be_stable": true, "transition_levels": [{"charges": "+1/0", "above_valence_band_eV": null, "below_conduction_band_eV": null}], "formation_energy_with_fermi_level_at_valence_band_top_eV": {"+1": -3.0, "0": null}, "formation_energy_with_fermi_level_in_mid_gap_eV": -0.36, "growth_for_these_energies": {"favours_the_defect": "most", "chemical_potentials_from_elements_at_0_K_eV": {"Si": -2.4, "Ga": -0.18}, "in_equilibrium_with": ["the phases into which the crystal would decompose, in its place", "solid Al₂O₃ from the Materials Project", "solid Ga₂O₃ from the Materials Project", "solid GaO from our own calculations", "solid Al₂SiO₅ from the Materials Project"]}, "unpaired_electrons": {"+1": 0, "0": 1}}, "structure": {"cell": {"a": 4.94, "b": 8.513, "c": 9.063}, "sites": [["Ga", "4a", 0.1811, 0.1495, 0], ["Ga", "4a", 0.1848, 0.8421, 0.1862], ["Al", "4a", 0.1787, 0.4659, 0.2016], ["Al", "4a", 0.1888, 0.1576, 0.4093], ["O", "4a", 0.0175, 0.6793, 0.0592], ["O", "4a", 0.0301, 0.3359, 0.0597], ["O", "4a", 0.0372, 0.0126, 0.5605], ["O", "4a", 0.1491, 0.8308, 0.8223], ["O", "4a", 0.1511, 0.5073, 0.7909], ["O", "4a", 0.1685, 0.155, 0.7954]], "relaxed_in": "r²SCAN", "starting_structure": "a calculated one from the Materials Project"}, "ground_state": {"method": "r²SCAN", "program": "our DFT code", "energy_above_hull_meV_per_atom": 30, "magnetic_order": "none"}, "notes_on_the_results": {"notes": ["Aligned by the mean electrostatic potential, HSE06's valence-band top lies 0.87 eV below r²SCAN's, and its conduction-band bottom 0.26 eV above r²SCAN's, whose gap is 4.15 eV with the supercell's settings. Unless it is said below, a deep level stays put while those edges move, so its depth changes by that edge's shift.", "It isn't known whether the defect can turn negative.", "At a charge of +1, it has 4 O at 1.65 Å, where Ga had 4 O at 1.81 to 1.86 Å. At a charge of 0 the defect has the localised electron. 43% of its orbital is on one Ga, with 30% in all on three O nearby. The Ga's 4 bonds to O, of 1.83 to 1.87 Å, lengthen by between 0.09 and 0.15 Å.", "These energies put the crystal 30 meV per atom above its competing phases of other formulas, which is within the functional's error, so it is taken as level with them, which narrows the chemical potentials' range or fixes them.", "The following capture's numbers are only for information, and aren't settled, since the energy of one of its two charges isn't. At a charge of 0 the defect can capture a hole from the valence-band top, which frees 5.09 eV. The atoms then move, by 2.5 amu^½ Å in mass-weighted distance, and give 1.58 eV to phonons, so the emission peaks at 3.51 eV. Of that relaxation, 0.45 eV is the correction for the cell's size, mostly for the ions' polarisation beyond it. The motion and its forces are only those within the cell. By the forces that set off that motion, the phonons' mean energy is 70 meV, and so the Huang–Rhys factor is 23. That makes the band 0.78 eV wide at half its height in the cold, and 0.84 eV at 300 K. The two states' parabolas cross 1.9 eV up, which is the classical barrier to capture without light. Any error in HSE06's gap passes into these energies.", "At a charge of −1 the extra electrons spread widely from each of the search's usual starting structures that settled in PBEsol, whose conduction band lies too low. So four distorted starting structures were relaxed again at a k-point where that band lies 0.74 eV higher. The lowest structure that kept those electrons localised was relaxed in r²SCAN at the usual k-point, and kept them there too.", "At a charge of 0 the electron is loosely trapped. In our tests such ones came out up to 1.1 eV deeper than in HSE06, so that charge's energy and levels aren't settled.", "These numbers aren't settled, and are only for information. With the Fermi level at the valence-band top, the formation energy came out at 2.09 eV at a charge of 0. A localised carrier's energy is from an orbital of the distorted cell without it, and moves with its band edge from r²SCAN to HSE06. Counted from the valence-band top, the runs put the level (+1/0) at 5.09 eV.", "With the Fermi level at the valence-band top, the formation energy is 8.58 eV at a charge of −1. By these runs that charge is never stable, and in a larger cell the defect may not keep it.", "O₂ is taken as no richer than at 1000 K and 1 bar, and all else is at 0 K. With the Fermi level less than 3.00 eV above the valence-band top its energy is below zero, so it would form until it had pushed the Fermi level back.", "Only the nearest neighbours are listed, so longer bonds may be left out. HSE06 often makes so wide a gap too narrow, by a few tenths of an eV or, in the widest, by over 2 eV, so levels may lie further from one edge or both than is given, and one just inside the true gap may be missed. The edges' error also passes into the formation energies of charged states, and of those with a shallow or localised carrier.", "Another form of this crystal is 3 meV per atom lower, so this one may be unstable to a distortion that this supercell can't hold."], "on_the_method": {"known_error": "Twenty donors' levels were 0.15 eV from measured ones on average, but the seven deeper than 0.1 eV were 0.4 off and the worst 1.4; formation energies were 0.5 eV off for Schottky and Frenkel pairs, nearly all in halides, and a like calculation of neutral oxygen vacancies was 0.8 eV off."}}, "run_times": {"this_property": ["Our DFT code, r²SCAN single point (40 atoms, 24 k-points): 20 s on 4 vCPUs (AMD EPYC).", "Our DFT code, HSE06 single point with band energies (40 atoms, 16 k-points, bands at 1 k-point): 2.2 min on 16 vCPUs (AMD EPYC).", "Our DFT code, r²SCAN single point with band energies (40 atoms, 54 k-points, bands at 4 k-points): 14 s on 16 vCPUs (AMD EPYC).", "Our DFT code, r²SCAN DFPT Γ-point phonons, permittivity and Born charges with their ground state (40 atoms, 24 k-points, further k-points of its own for the field's response): 2.5 min on 16 vCPUs (AMD EPYC).", "pydefect, finite-size charge corrections, 19 runs: 2 to 3 s each on 4 vCPUs, summing to 49 s.", "Its runs, timed or not, include those on the perfect crystal, and any on an element, but not those behind its hull of competing phases."]}}